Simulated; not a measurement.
{"material": "amorphous Hf₆₂Si₃₈ oxynitride with 50% N", "nominal_atomic_percent": {"Hf": 23.85, "N": 30.77, "O": 30.77, "Si": 14.62}, "how_its_cells_were_made": "The learned potential PET-MAD-S 1.6 cooled 6 melts of about 102 atoms (starting temperature 4000 to 4500 K) at 89 to 99 K/ps, with its pressure corrected to DFT's, to 45% of their starting temperature, and then to 300 K in a few ps. VASP, in r²SCAN+rVV10 without spin, then relaxed each glass's atoms and volume at 0 K. Springs kept the hot anions from pairing. So fast a quench leaves more disorder than a real glass has, and the composition may really crystallise or unmix.", "cell": "Number 5 of 6. One cell's values scatter about the glass's.", "atoms_in_the_cell": {"Hf": 25, "N": 32, "O": 32, "Si": 15}, "structure": {"method": "A learned potential's quench, last relaxed in r²SCAN+rVV10 by our DFT code.", "cubic_cell_side_angstrom": 11.002, "positions_angstrom": {"Hf": [[6.27, 0.25, 7.21], [6.95, 8.09, 5.59], [6.73, 0.37, 3.65], [2.67, 1.63, 10.22], [8.86, 6.39, 3.26], [9.05, 2.72, 3.62], [6.21, 4.12, 3.65], [10.05, 4.48, 6.89], [0.57, 3.17, 1.72], [4.21, 6.57, 7.78], [2.58, 8.62, 2.9], [8.78, 0.42, 1.06], [3.87, 7.54, 0.16], [8.99, 3.36, 10.66], [0.99, 7.12, 8.42], [6.71, 9.53, 9.75], [10.76, 0.29, 9.08], [4.63, 10.47, 1.47], [0.1, 6.56, 0.74], [5.63, 4.72, 0.0], [7.82, 5.9, 8.5], [4.26, 1.89, 4.96], [3.31, 4.84, 2.83], [2.5, 4.29, 5.93], [2.94, 9.72, 8.46]], "N": [[8.5, 9.89, 10.72], [4.52, 8.49, 2.26], [8.14, 4.56, 3.19], [7.09, 9.32, 7.72], [1.73, 0.02, 9.46], [7.75, 6.32, 6.49], [4.29, 10.44, 7.14], [8.99, 8.64, 5.86], [2.28, 2.08, 5.32], [6.29, 0.49, 9.26], [2.03, 5.51, 4.32], [3.77, 5.46, 0.11], [10.18, 6.05, 5.17], [4.52, 1.39, 0.32], [10.09, 6.51, 7.78], [2.46, 10.28, 1.82], [7.08, 7.52, 3.59], [5.34, 3.68, 1.81], [3.17, 9.29, 4.81], [8.36, 0.35, 6.56], [3.35, 7.78, 9.16], [5.98, 10.07, 5.12], [9.84, 9.58, 8.4], [9.06, 6.89, 1.29], [5.62, 3.25, 9.5], [6.78, 2.3, 4.24], [6.13, 6.88, 0.84], [1.6, 8.88, 7.25], [8.09, 7.54, 9.76], [4.2, 3.84, 4.53], [1.19, 5.95, 10.02], [4.65, 1.02, 3.03]], "O": [[4.84, 9.44, 10.67], [7.7, 5.11, 10.73], [10.85, 3.64, 3.45], [2.13, 7.49, 1.23], [10.42, 1.52, 5.0], [8.64, 0.67, 3.13], [0.81, 3.91, 6.88], [10.39, 4.48, 0.48], [9.69, 1.49, 10.26], [6.67, 10.7, 1.68], [8.91, 3.04, 6.01], [0.93, 1.16, 3.08], [8.98, 4.14, 8.68], [4.17, 4.44, 7.36], [4.94, 7.84, 6.31], [9.56, 2.4, 1.58], [5.37, 2.16, 6.84], [2.87, 2.92, 2.09], [10.58, 1.52, 7.59], [1.61, 4.99, 1.45], [0.91, 10.59, 5.23], [1.16, 1.42, 0.68], [4.93, 6.03, 3.13], [1.89, 3.42, 10.44], [5.82, 6.01, 8.92], [10.6, 10.53, 1.43], [10.82, 8.09, 10.31], [3.39, 2.18, 8.48], [2.32, 6.12, 7.16], [10.99, 6.64, 2.82], [1.02, 8.06, 4.56], [7.31, 2.12, 0.23]], "Si": [[9.39, 8.73, 9.84], [0.62, 6.44, 4.31], [4.37, 2.26, 1.87], [4.5, 9.46, 5.78], [2.19, 4.94, 10.83], [9.37, 7.06, 6.33], [1.66, 9.21, 5.62], [5.98, 1.76, 10.3], [5.78, 7.31, 2.51], [4.68, 3.04, 8.07], [8.7, 9.75, 7.15], [9.51, 1.53, 6.37], [7.77, 6.75, 0.28], [1.04, 0.18, 1.75], [1.01, 1.14, 4.74]]}}, "density": {"method": "The volume that VASP's r²SCAN+rVV10 gave after the learned potential's quench.", "known_error": "It was 4% from the measured density (root mean square) in 45 oxide glasses and dense films.", "g_per_cm3": 7.29}, "thermal_conductivity": {"method": "Calculated by the harmonic theory of Allen and Feldman, in r²SCAN+rVV10 without spin, by our plane-wave PAW DFT code. That relaxed the cell's atoms again at its volume, to 0.003 eV/Å, and found its force constants by perturbation theory, at 500 eV and Γ. They were interpolated to 4×4×4 wavevectors, with the long-ranged forces of the Born charges. A mode's diffusivity sums its couplings to the others by the heat flux, and we gave that sum's delta function a Gaussian's standard deviation of 1.3 meV, which is four spacings of the lower half of the modes. The modes have Bose–Einstein statistics, and the structure is frozen at every temperature. Anharmonicity, the long free paths of sound waves, any electrons' heat and a film's interfaces are left out.", "known_error": "It usually reads low, and it failed its check on films. For about 55 bulk oxide glasses at room temperature, it gave a median 0.8 of the measured value, and 0.65 to 1.1 for eight in ten. About a quarter of those were measured as diffusivities, which we multiplied by our own heat capacities. For 19 oxide and nitride films the median was 0.8 too, but that range was 0.5 to 1.6, and it predicted the changes between one laboratory's films no better than assuming none. In–Zn and In–Ga–Zn oxides read 0.45 to 0.75, and no oxide of Hf or Zr could be checked. Other temperatures are nearly unchecked, and the cold values can be much lower still, as Si₃N₄'s was at 100 K.", "at_300_k_w_per_m_k": 0.638, "along_x_y_and_z_at_300_k_w_per_m_k": [0.666, 0.646, 0.602], "by_temperature_w_per_m_k": {"100 K": 0.31, "150 K": 0.423, "200 K": 0.514, "250 K": 0.584, "300 K": 0.638, "400 K": 0.711, "500 K": 0.754, "600 K": 0.782}}, "dielectric_response": {"method": "Perturbation theory in r²SCAN+rVV10 by our DFT code, on a shifted 2×2×2 mesh, with the ions' part from the harmonic modes at Γ. One soft mode can dominate that part in a cell.", "known_error": "These weren't themselves checked against measurements. In 356 oxide cells both constants were a median 2% above those of a method in VASP, whose static constant erred by about 25% against measured oxides. That one was 1.6 to 1.8 times too high for five of nine films with much La or Zr, and only 0.4 to 0.6 of the four highest measured constants, those of Nb₂O₅, SrTa₂O₆, LaLuO₃ and a bismuth borate.", "electronic_dielectric_constant": 4.7, "static_dielectric_constant": 16.2, "mean_born_charges_e": {"Hf": 4.65, "N": -2.85, "O": -2.38, "Si": 3.42}}, "run_times": ["r²SCAN+rVV10 relaxation, perturbation theory with a field and Allen–Feldman sums in our DFT code (104 atoms): 787 s on 16 vCPUs (AMD EPYC)."]}